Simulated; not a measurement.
{"formula": "Na5CoH8", "space_group": "Cmmm", "property": "spin–orbit splittings at the band edges", "method": {"name": "r²SCAN with spin–orbit coupling", "program": "dft", "known_error": "In our tests on 11 semiconductors with no atom heavier than tellurium, r²SCAN's split-off energies were typically 5% under the measured ones (in Carrier and Wei, arXiv:cond-mat/0403409), while its gaps are usually too narrow, and its spin splittings have had only one test against measurement (Sakano et al., arXiv:1205.3005)."}, "notes": ["The bands, and so the gap, were made self-consistent with spin–orbit coupling, with no atom moved.", "The crystal has an inversion, which with time reversal keeps every level twofold, so no band's spins are split.", "Coordinates of k are in the reciprocal axes of the conventional cell.", "The remaining notes are on the crystal's structure and ground state.", "The gap in r²SCAN is typically 20 to 30% too narrow, by our tests."], "caution": "Some of these results are doubtful; see the notes after them.", "values": {"r²SCAN_gap_without_the_coupling_eV": 2.54, "r²SCAN_gap_with_the_coupling_eV": 2.51, "valence_top_at": "zone-boundary point k = (0, 1, 0)", "conduction_bottom_at": "zone-boundary point k = (0, 1, 0)", "valence_spin_splitting_meV": 0, "valence_spin_splitting_coefficient_α_eV_Å": 0, "conduction_spin_splitting_meV": 0, "conduction_spin_splitting_coefficient_α_eV_Å": 0}, "structure": {"cell": {"a": 6.552, "b": 8.619, "c": 6.416}, "sites": [["Na", "2a", 0, 0, 0], ["Na", "8m", 0.25, 0.25, 0.2604], ["Co", "2d", 0, 0, 0.5], ["H", "4i", 0, 0.2616, 0], ["H", "4j", 0, 0.1801, 0.5], ["H", "8o", 0.1683, 0, 0.3306]], "relaxed_in": "r²SCAN", "starting_structure": "a calculated one, made by putting other elements into a structure from the Materials Project or the Crystallography Open Database and relaxing it with the learned potential PET-OMat"}, "ground_state": {"method": "r²SCAN", "program": "dft", "energy_above_hull_meV_per_atom": 49, "magnetic_order": "none"}, "notes_on_the_results": {"notes": ["Without the coupling, the valence edge at the zone-boundary point k = (0.5, 0.5, 0) has three levels within 146 meV. With it, the second pair of levels there lies 137 meV lower than the first, and the third 190 meV lower. The closest fit to one threefold level has a split-off energy of 102 meV, with the reverse of the coupling's sign in p orbitals. That doesn't count as a value, since unrelated levels can fit an energy so far under their spread by chance.", "Without the coupling, the conduction edge isn't a threefold level that lies clear of the other bands, so it gets no split-off energy."]}, "run_times": {"this_property": ["r²SCAN+SOC single point with band energies (14 atoms, 60 k-points, with a search for the band edges over many further k-points): 10 s on 16 vCPUs (Intel Xeon)."]}}